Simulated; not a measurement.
{"formula": "AgGaP2S6", "space_group": "C2", "property": "effective masses", "method": {"name": "r²SCAN+rVV10 without spin–orbit coupling or phonons, as the bare bands' conductivity masses, averaged over each edge's carriers at 300 K", "program": "The DFT code and BoltzTraP2 26.3.1", "known_error": "In our tests against HSE06 with spin–orbit coupling, r²SCAN's mean masses were 8% off for the electrons of 12 semiconductors and 13% off for the holes of nine, which were mostly too light."}, "notes": ["The layers lie in the ab plane.", "A carrier's mass is the harmonic mean over directions.", "The distance to the next band is the least at one k-point, among the states within 0.1 eV of the edge.", "Coordinates of k are in the reciprocal axes of the conventional cell.", "The remaining notes are on the crystal's structure and ground state.", "r²SCAN+rVV10 puts Cu's and Ag's filled d levels too high, so such a compound's gap is typically 0.6 to 1.1 eV too narrow, and can close."], "values": {"electron_mass_mₑ": 0.42, "electron_masses_by_direction_mₑ": {"at 6° from the normal to the bc plane": 0.36, "along b": 0.4, "at 6° from c": 0.55}, "electron_mass_within_layers_mₑ": 0.39, "electron_density_of_states_mass_mₑ": 0.4, "effective_density_of_conduction_states_at_300_K_per_cm3": 6.4e+18, "conduction_bottom_at": "Γ", "distance_to_the_next_conduction_band_eV": 1.85, "hole_mass_mₑ": 1.1, "hole_masses_by_direction_mₑ": {"along b": 0.56, "at 10° from [101]": 1.1, "at 3° from [10−1]": 5.0}, "hole_mass_within_layers_mₑ": 0.88, "hole_density_of_states_mass_mₑ": 1.5, "effective_density_of_valence_states_at_300_K_per_cm3": 4.4e+19, "valence_top_at": "zone-boundary point k = (0, 1, 0)", "distance_to_the_next_valence_band_eV": 0.32}, "structure": {"cell": {"a": 6.043, "b": 10.476, "c": 6.781, "beta": 106.72}, "sites": [["Ag", "2a", 0, 0, 0], ["Ga", "2a", 0, 0.6658, 0], ["P", "4c", 0.0554, 0.3333, 0.1706], ["S", "4c", 0.2174, 0.5035, 0.2537], ["S", "4c", 0.2316, 0.6796, 0.7493], ["S", "4c", 0.2431, 0.3163, 0.7492]], "relaxed_in": "r²SCAN+rVV10", "starting_structure": "a calculated one, made by putting other elements into a structure from the Materials Project or the Crystallography Open Database and relaxing it with the learned potential PET-OMat"}, "ground_state": {"method": "r²SCAN+rVV10", "program": "dft", "energy_above_hull_meV_per_atom": 18, "magnetic_order": "none"}, "notes_on_the_results": {"notes": ["The remaining notes are on the crystal's structure and ground state.", "The crystal lies 18 meV per atom above another structure of this formula, one built by analogy with a form of AgGaP₂Se₆, in space group Pbca."]}, "run_times": {"this_property": ["r²SCAN+rVV10 single point with band energies, 5 runs (10 atoms, 48 k-points): from 9 s (bands at 88 k-points) to 15 s (bands at 320 k-points) on 16 vCPUs (AMD EPYC), summing to 56 s.", "BoltzTraP2, band interpolation and Boltzmann transport (10 atoms, 3 bands, 598 irreducible k-points): 10 s on 4 vCPUs (AMD EPYC).", "Together these used 16 vCPU-minutes."]}}